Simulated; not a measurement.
{"material": "amorphous SiO₂/largely crystalline HfO₂ with an oxide layer of Bi, at 3.6×10¹⁴ cations/cm²", "family": "thinner and thicker dipole layers between amorphous silica and largely crystalline hafnia", "design": {"dopant": "Bi", "codopant": null, "share": 50, "cations": 4}, "added_cations_1e14_per_cm2": {"Bi": 3.63}, "method": "Learned potentials made this structure. NEP89 quenched the two films, and PET-MAD relaxed them, and then, with every mass set to 25 u, melted the middle of the stack at 5000 K, held it at 3200 K for 4.5 ps, cooled it to 1400 K in 9 ps and then to 100 K, and relaxed it. r²SCAN at 500 eV (PAW, Γ point, dipole correction) then relaxed it for up to 12 steps, towards 0.12 eV/Å. Atoms tagged 0 stayed where the potentials put them, and those tagged 2 moved as one body. The undoped stacks' and crystalline oxides' values were calculated beforehand in the DFT code, with the same PAW files. A threshold shift is the vacuum step of a blank, which is the same stack with a layer of HfO₂, less this stack's. The blank's layer has as many cations as this one. What HSE06 adds to the blank is taken from a blank with eight. No cell was tested for whether bonds still join the silica to the hafnia.", "check_against_measurements": "At this dose the method failed its check. With La, Al and Y, mean shifts from the blank were 0.165 V off, where predicting no shift gives 0.166, though the three came out in the measured order. From the stack with no layer, which wasn't the check's zero, they were 0.05 V off. The measured values were interpolated or scaled from other doses, and the other elements and quantities are unchecked at this one. No measured shift was compared for Bi.", "limits": "There is no silicon channel, gate metal or fixed charge, and the layer was put at the interface by hand. The potentials have no explicit long-range electrostatics. PET-MAD's energies favour large dipoles more than r²SCAN's do, so it probably exaggerates differences between layers. The slab's free faces can set its gap. The melt's height is fixed by an assumed volume for each oxide, which the added thickness mostly repeats.", "note": "This is one small glass. Its step scatters from glass to glass by 0.6 to 1.2 V, depending on the layer, so only the mean of many is a prediction. A state's shares are as the DFT code divides it among the atoms, and another division would give other shares.", "zero_of_the_shifts": "The blank only adds HfO₂ to HfO₂, which should shift nothing, yet its vacuum step lies 0.21 ± 0.05 V from that of the stack with no layer, for an unknown cause. So the zero of these shifts is unsure by about that much, and those from the blank were mostly more negative than the measured ones.", "threshold_shift_of_all_cells_V": {"mean": -0.483, "standard_error": 0.069, "cells": 128, "mean_from_the_stack_with_no_layer": -0.269}, "r2SCAN": {"vacuum_step_hafnia_less_silica_eV": -1.182, "slab_gap_eV": 4.153, "highest_filled_state_shares": {"Si": 0.01, "O": 0.86, "Hf": 0.03, "Bi": 0.1}, "lowest_empty_state_shares": {"Si": 0.01, "O": 0.42, "Hf": 0.16, "Bi": 0.42}, "threshold_shift_V": -0.174, "largest_force_left_eV_per_angstrom": 0.112, "dopants": {"Bi": {"effective_coordination_number": 4.02, "oxygen_bond_angstrom": 2.224, "share_of_its_oxygens_on_Si": 0.44, "share_of_its_oxygens_on_Hf": 0.75}}, "Si_O_Si_bridges": 43, "oxygens_on_one_Si": 10, "O_O_bonds": 0}, "structure_from_the_learned_potentials": {"cell_angstrom": [10.5, 10.5, 28.0], "elements": "Si Si O O O O Si Si O Si Si Si O O Si O O O O O Si Si Si O Si Si O O Si Si O Si O O O O O Si Si O O O O O O O O O O O Si O Si O O O Si O O O Si O O O O O O O O Si Si O O O O O O O O Hf Hf O Hf Hf O O Hf O O Hf Hf O O O Hf O O O O O O O Hf O O Hf Hf Hf Hf O O Hf Hf O O O Hf Hf O O O O O O Hf O O Hf Hf O O O O Hf O O Hf O O O Hf O Hf O O Bi Bi Bi O O Bi O O O", "tags": "0101000101110111110101010110000011101111000110111011010110100001100110101222221122222221122112121212111111122221122122211121221212122111112211111111111111", "positions_angstrom": [[0.085, 1.847, 6.367], [0.966, 8.04, 9.346], [5.733, 1.923, 9.029], [1.346, 2.645, 11.223], [9.48, 2.924, 5.736], [9.494, 8.159, 6.307], [8.336, 3.964, 6.363], [0.226, 9.683, 11.897], [6.788, 7.422, 6.077], [2.939, 2.94, 11.388], [6.915, 1.458, 10.051], [7.471, 1.064, 15.375], [6.843, 3.628, 5.788], [2.991, 6.59, 11.67], [4.445, 7.326, 11.416], [0.718, 5.074, 11.812], [5.724, 6.395, 11.804], [9.44, 0.054, 11.413], [8.656, 5.58, 6.258], [7.534, 9.274, 12.759], [0.212, 9.227, 6.658], [0.07, 3.642, 11.419], [4.4, 2.756, 8.634], [9.438, 3.088, 12.463], [8.275, 7.118, 6.739], [8.768, 6.992, 9.792], [1.025, 8.852, 10.758], [4.267, 8.167, 5.296], [3.259, 9.254, 6.046], [3.869, 7.798, 8.414], [1.657, 8.867, 5.934], [5.261, 3.991, 6.049], [3.373, 10.442, 14.193], [8.092, 5.865, 10.751], [10.233, 8.707, 13.123], [4.216, 2.88, 5.424], [2.7, 1.347, 16.944], [2.566, 0.969, 13.26], [7.225, 5.886, 12.173], [3.652, 3.252, 9.972], [1.594, 2.156, 5.818], [10.28, 0.24, 6.171], [2.362, 7.375, 8.842], [4.64, 7.784, 9.848], [3.536, 1.583, 12.074], [8.092, 7.309, 8.359], [8.356, 1.555, 9.344], [3.118, 4.174, 12.425], [7.011, 2.234, 11.473], [3.715, 9.208, 7.616], [7.82, 2.935, 12.708], [8.546, 8.37, 10.564], [5.203, 6.975, 5.975], [7.121, 4.378, 12.769], [8.313, 3.641, 7.943], [4.351, 8.606, 12.372], [8.054, 9.674, 11.299], [0.012, 2.103, 7.968], [10.367, 6.841, 9.506], [4.516, 6.73, 7.414], [3.172, 1.799, 6.095], [5.078, 5.465, 5.349], [3.427, 1.845, 7.706], [1.723, 5.951, 14.011], [9.866, 3.709, 9.98], [3.462, 0.288, 5.538], [4.916, 3.97, 7.661], [4.645, 5.73, 14.98], [6.824, 10.391, 10.5], [9.313, 2.744, 8.837], [2.14, 5.494, 12.524], [0.502, 9.185, 8.276], [10.5, 0.654, 17.872], [4.493, 4.519, 20.892], [2.016, 2.764, 22.649], [4.825, 6.269, 22.703], [10.075, 2.761, 22.704], [2.016, 6.266, 22.65], [5.868, 0.774, 15.709], [0.872, 5.84, 15.933], [3.382, 9.766, 21.176], [7.265, 9.767, 22.648], [5.97, 8.015, 22.278], [0.718, 4.511, 22.279], [4.492, 1.017, 20.892], [1.965, 8.016, 20.691], [0.718, 8.012, 22.278], [8.241, 8.189, 16.69], [8.367, 10.242, 15.062], [0.721, 1.012, 22.279], [8.633, 9.764, 21.176], [8.394, 2.844, 19.11], [0.678, 3.15, 18.433], [9.745, 1.013, 20.891], [2.364, 4.518, 18.45], [7.215, 8.012, 20.691], [3.147, 2.753, 19.159], [2.016, 9.764, 22.649], [0.734, 8.478, 18.109], [7.267, 6.267, 22.651], [5.746, 7.072, 17.733], [3.172, 10.03, 18.987], [6.154, 3.984, 18.669], [8.518, 6.296, 19.021], [4.47, 4.437, 17.643], [2.596, 8.101, 18.292], [9.396, 4.519, 18.071], [3.381, 6.268, 21.177], [5.968, 1.015, 22.279], [4.824, 9.765, 22.703], [7.263, 2.764, 22.648], [4.822, 7.365, 16.043], [9.945, 9.394, 17.046], [10.076, 6.262, 22.701], [1.965, 4.515, 20.693], [6.091, 8.392, 14.831], [8.632, 2.762, 21.177], [8.632, 6.263, 21.176], [4.822, 2.768, 22.704], [6.175, 9.926, 18.238], [3.164, 6.317, 19.099], [0.689, 5.687, 18.001], [9.743, 4.511, 20.892], [3.894, 9.074, 16.77], [3.382, 2.767, 21.176], [7.215, 1.014, 20.692], [5.81, 2.035, 18.31], [5.967, 4.516, 22.28], [7.588, 1.001, 18.544], [7.212, 4.516, 20.693], [10.351, 7.674, 15.489], [1.965, 1.017, 20.691], [9.743, 8.014, 20.889], [7.355, 7.95, 18.464], [2.195, 4.209, 16.311], [8.162, 1.601, 16.721], [4.604, 0.332, 17.375], [8.596, 9.682, 18.933], [4.494, 8.017, 20.89], [10.075, 9.762, 22.703], [1.658, 1.348, 18.706], [9.855, 4.574, 16.133], [8.362, 8.278, 14.454], [2.607, 7.054, 16.463], [7.98, 6.697, 13.341], [0.793, 1.94, 15.823], [5.449, 9.992, 13.458], [4.181, 3.852, 15.577], [7.559, 2.084, 14.076], [7.41, 4.502, 17.404], [1.579, 8.635, 14.427], [1.343, 0.117, 12.602], [2.005, 2.211, 14.11], [0.687, 10.202, 15.561]]}, "structure_after_r2SCAN": {"cell_angstrom": [10.5, 10.5, 28.0], "elements": "Si Si O O O O Si Si O Si Si Si O O Si O O O O O Si Si Si O Si Si O O Si Si O Si O O O O O Si Si O O O O O O O O O O O Si O Si O O O Si O O O Si O O O O O O O O Si Si O O O O O O O O Hf Hf O Hf Hf O O Hf O O Hf Hf O O O Hf O O O O O O O Hf O O Hf Hf Hf Hf O O Hf Hf O O O Hf Hf O O O O O O Hf O O Hf Hf O O O O Hf O O Hf O O O Hf O Hf O O Bi Bi Bi O O Bi O O O", "tags": "0101000101110111110101010110000011101111000110111011010110100001100110101222221122222221122112121212111111122221122122211121221212122111112211111111111111", "positions_angstrom": [[0.085, 1.847, 6.367], [0.998, 8.083, 9.36], [5.733, 1.923, 9.029], [1.406, 2.759, 11.226], [9.48, 2.924, 5.736], [9.494, 8.159, 6.307], [8.336, 3.964, 6.363], [0.367, 9.815, 11.879], [6.788, 7.422, 6.077], [2.999, 3.064, 11.366], [6.937, 1.573, 10.062], [7.666, 1.284, 15.28], [6.843, 3.628, 5.788], [3.088, 6.755, 11.621], [4.53, 7.508, 11.403], [0.824, 5.212, 11.717], [5.818, 6.624, 11.844], [9.578, 0.195, 11.415], [8.656, 5.58, 6.258], [7.698, 9.365, 12.74], [0.212, 9.227, 6.658], [0.142, 3.78, 11.366], [4.4, 2.756, 8.634], [9.509, 3.317, 12.444], [8.275, 7.118, 6.739], [8.8, 7.129, 9.797], [1.115, 8.944, 10.736], [4.267, 8.167, 5.296], [3.259, 9.254, 6.046], [3.869, 7.798, 8.414], [1.657, 8.867, 5.934], [5.261, 3.991, 6.049], [3.553, 10.65, 14.19], [8.17, 6.066, 10.841], [10.386, 8.859, 13.112], [4.216, 2.88, 5.424], [2.98, 1.695, 16.863], [2.726, 1.127, 13.223], [7.299, 6.098, 12.25], [3.663, 3.344, 9.927], [1.594, 2.156, 5.818], [10.28, 0.24, 6.171], [2.362, 7.375, 8.842], [4.687, 7.88, 9.812], [3.665, 1.726, 12.015], [8.092, 7.309, 8.359], [8.368, 1.543, 9.32], [3.212, 4.329, 12.355], [7.095, 2.531, 11.363], [3.715, 9.208, 7.616], [7.889, 3.164, 12.644], [8.615, 8.591, 10.415], [5.203, 6.975, 5.975], [7.165, 4.584, 12.81], [8.313, 3.641, 7.943], [4.43, 8.815, 12.322], [8.18, 9.832, 11.295], [0.012, 2.103, 7.968], [10.39, 6.907, 9.542], [4.516, 6.73, 7.414], [3.172, 1.799, 6.095], [5.078, 5.465, 5.349], [3.427, 1.845, 7.706], [1.846, 6.133, 13.922], [9.892, 3.743, 9.945], [3.462, 0.288, 5.538], [4.916, 3.97, 7.661], [4.879, 5.987, 14.891], [6.859, 10.563, 10.663], [9.313, 2.744, 8.837], [2.237, 5.648, 12.44], [0.502, 9.185, 8.276], [10.826, 1.034, 17.762], [4.81, 4.96, 20.806], [2.333, 3.204, 22.564], [5.142, 6.709, 22.618], [10.392, 3.202, 22.618], [2.333, 6.707, 22.564], [6.081, 1.003, 15.661], [1.112, 6.134, 15.858], [3.699, 10.206, 21.091], [7.582, 10.208, 22.562], [6.287, 8.455, 22.192], [1.036, 4.952, 22.193], [4.81, 1.457, 20.807], [2.282, 8.457, 20.605], [1.035, 8.453, 22.192], [8.483, 8.561, 16.651], [8.562, 10.485, 14.928], [1.038, 1.453, 22.193], [8.95, 10.205, 21.09], [8.668, 3.241, 19.014], [0.958, 3.539, 18.409], [10.062, 1.454, 20.806], [2.65, 4.919, 18.376], [7.532, 8.453, 20.605], [3.451, 3.164, 19.067], [2.333, 10.205, 22.564], [1.013, 8.857, 18.021], [7.584, 6.708, 22.565], [6.057, 7.368, 17.708], [3.443, 10.435, 18.922], [6.432, 4.398, 18.569], [8.814, 6.714, 18.956], [4.752, 4.839, 17.526], [2.866, 8.494, 18.244], [9.679, 4.912, 18.036], [3.698, 6.709, 21.091], [6.285, 1.456, 22.193], [5.141, 10.206, 22.617], [7.58, 3.205, 22.562], [5.048, 7.58, 16.045], [10.198, 9.76, 16.991], [10.393, 6.703, 22.615], [2.282, 4.956, 20.608], [6.245, 8.626, 14.82], [8.949, 3.203, 21.092], [8.949, 6.704, 21.09], [5.139, 3.209, 22.619], [6.436, 10.302, 18.264], [3.471, 6.719, 19.011], [0.962, 6.06, 17.935], [10.06, 4.952, 20.807], [4.221, 9.36, 16.772], [3.699, 3.208, 21.09], [7.532, 1.455, 20.606], [6.084, 2.436, 18.173], [6.284, 4.957, 22.194], [7.836, 1.398, 18.463], [7.529, 4.957, 20.608], [10.576, 7.946, 15.482], [2.282, 1.458, 20.606], [10.06, 8.455, 20.803], [7.604, 8.351, 18.414], [2.448, 4.521, 16.249], [8.412, 1.844, 16.596], [4.862, 0.656, 17.326], [8.9, 10.103, 18.84], [4.811, 8.458, 20.804], [10.392, 10.203, 22.617], [1.956, 1.755, 18.634], [10.12, 4.869, 16.102], [8.599, 8.486, 14.438], [2.848, 7.398, 16.388], [8.084, 6.874, 13.42], [1.008, 2.246, 15.772], [5.614, 10.15, 13.403], [4.422, 4.121, 15.509], [7.637, 2.275, 13.974], [7.691, 4.912, 17.323], [1.818, 8.88, 14.391], [1.535, 0.219, 12.558], [2.157, 2.398, 14.008], [0.91, 10.5, 15.463]]}, "run_times": ["melt and quench of 2 cells with the learned potential PET-MAD, 64 runs (154 atoms): 1,754 to 5,091 s each on 4 vCPUs (AMD EPYC, Intel Xeon).", "r²SCAN relaxation, 128 runs (154 atoms): 95 to 1,143 s each on 16 vCPUs (AMD EPYC, Intel Xeon).", "HSE06 single point, 4 runs (154 atoms): 344 to 1,081 s each on 16 vCPUs (AMD EPYC, Intel Xeon)."]}